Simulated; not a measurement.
{"formula": "La2Rh2Ag", "space_group": "Immm", "property": "plasma frequency and Fermi velocity", "method": {"name": "r²SCAN", "program": "The DFT code and BoltzTraP2 26.3.1", "known_error": "In our tests on 28 metals, its plasma frequencies missed the measured ones by 13% in the median and were mostly too high, most of all in the magnets Fe and FeSn, at 1.7 and 2.6 times the measured."}, "notes": ["BoltzTraP2 interpolated the bands from 298 irreducible k-points. The sums over the Fermi surface are at 300 K, without spin–orbit coupling. The plasma frequency is Drude's, unscreened. All electrons are taken to have one mean free path λ, which isn't calculated. Correlations that make electrons heavier are left out."], "values": {"plasma_frequency_eV": 3.66, "rms_fermi_velocity_1e5_m_per_s": 4.33, "resistivity_times_mean_free_path_1e-16_ohm_m2": 17.1, "lowest_plasma_frequency_eV": 3.32, "highest_plasma_frequency_eV": 3.87, "resistivity_times_mean_free_path_along_best_axis_1e-16_ohm_m2": 15.1, "resistivity_times_mean_free_path_along_worst_axis_1e-16_ohm_m2": 20.8}, "structure": {"cell": {"a": 4.601, "b": 5.934, "c": 8.223}, "sites": [["La", "4i", 0, 0, 0.2938], ["Rh", "4g", 0, 0.2647, 0], ["Ag", "2b", 0, 0.5, 0.5]], "relaxed_in": "r²SCAN", "starting_structure": "a calculated one from the Alexandria database"}, "ground_state": {"method": "r²SCAN", "program": "dft", "energy_above_hull_meV_per_atom": 40, "magnetic_order": "none"}, "notes_on_the_results": {"notes": ["The plasma frequency is 3.87 eV along a, 3.75 along c and 3.32 along b, with a root mean square of 3.66. On their own k-mesh, these sums have 0.61 states per eV and atom at the Fermi level.", "The resistivity times λ is 15.1 × 10⁻¹⁶ Ω m² along a, 16.3 along c and 20.8 along b, with a harmonic mean of 17.1."]}, "run_times": {"this_property": ["r²SCAN single point with band energies, 2 runs (5 atoms, 576 k-points): 19 s (bands at 115 k-points) and 24 s (bands at 298 k-points) on 4 vCPUs (AMD EPYC).", "r²SCAN single point with band energies (5 atoms, 576 k-points, bands at 320 k-points): 6 s on 16 vCPUs (AMD EPYC).", "BoltzTraP2, band interpolation and Boltzmann transport, 2 runs (5 atoms): 4 s (3 bands, 115 irreducible k-points) and 5 s (4 bands, 298 irreducible k-points) on 4 vCPUs (AMD EPYC).", "Together these used 5.1 vCPU-minutes."]}}